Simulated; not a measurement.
{"formula": "Sn5Te7", "space_group": "P-3m1", "property": "vacancy", "of": {"defect": "Te vacancy", "site": ["Te", "2d", "1/3", "2/3", 0.6482], "charge": 0}, "method": {"name": "r²SCAN+rVV10 supercell, relaxed in a fixed cell", "program": "dft", "known_error": "In 25 pure metals the vacancy's energy was 0.3 eV from the measured one on average and up to 1.1 eV off; no alloy or metallic compound was checked, and of magnetic compounds only two oxides, whose O vacancies were 0.3 and 0.9 eV too high."}, "notes": ["It is in a supercell of 84 atoms that repeats every 11.3 Å.", "Its cell was run without spin, so no moment was looked for.", "In the compound the chemical potential of Te is at most its element's, and wherever it is lower, the vacancy costs less by as much.", "An element's sites are numbered in the order in which the structure lists them.", "The values leave out spin–orbit coupling."], "values": {"formation_energy_with_its_atom_put_in_its_element_eV": 1.07, "the_same_with_no_atom_moved_eV": 1.35, "element_as": "trigonal Te (space group P3_121)", "change_of_net_moment_muB": null}, "structure": {"cell": {"a": 4.265, "c": 24.149}, "sites": [["Sn", "1a", 0, 0, 0], ["Sn", "2d", "1/3", "2/3", 0.1615], ["Sn", "2d", "1/3", "2/3", 0.42], ["Te", "1b", 0, 0, 0.5], ["Te", "2c", 0, 0, 0.2293], ["Te", "2d", "1/3", "2/3", 0.6482], ["Te", "2d", "1/3", "2/3", 0.9241]], "relaxed_in": "r²SCAN+rVV10", "starting_structure": "a guess, made by putting other elements into another crystal's structure, and relaxing or resizing it with learned potentials"}, "ground_state": {"method": "r²SCAN+rVV10", "program": "dft", "energy_above_hull_meV_per_atom": 0, "magnetic_order": "none"}, "notes_on_the_results": {"notes": ["Of the sites that DFT relaxed, the cheapest is Te3.", "Relaxing moves the nearest atoms: 3 Sn by 0.01 Å inwards.", "A learned potential (PET-OMat) gave DFT its first guesses. It also pushed the atoms around this vacancy to look for other minima, and the lowest that it reached in that way led DFT to the same energy as another starting structure. Also relaxed: Te4 from its first guess, 0.08 eV higher (its largest move is Te's 0.19 Å); Te2 from its first guess, 0.10 eV higher (its largest move is Te's 0.22 Å); Te1, 0.11 eV higher (its largest move is Te's 0.12 Å); Te2 from a pushed guess, 0.16 eV higher; Te4 from a pushed guess, 0.17 eV higher."]}, "run_times": {"this_property": ["The learned potential PET-OMat, relaxations of a supercell with a vacancy (83 atoms, 4 defect positions): 88 s on 16 vCPUs (AMD EPYC).", "r²SCAN+rVV10 relaxation in a fixed cell, 8 runs (12 k-points): from 3.1 min (83 atoms, 5 steps) to 9.2 min (83 atoms, 10 steps) on 16 vCPUs (Intel Xeon), summing to 45 min.", "r²SCAN+rVV10 single point, 12 runs: from 48 s (12 atoms, 420 k-points) to 13 min (83 atoms, 60 k-points) on 16 vCPUs (Intel Xeon), summing to 81 min.", "r²SCAN+rVV10 single point (12 atoms, 84 k-points): 84 s on 4 vCPUs (Intel Xeon).", "Together these used 34 vCPU-hours.", "Its runs, timed or not, include those on the perfect crystal, but not any shared ones behind its element's energy."]}}